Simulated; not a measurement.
{"series": "A molecule breaks one of a surface atom's bonds (the etchant: HF; the proton's relay: HF; the atom's end groups: H; the atom's bonds to the solid: 3; the kind of bond: an end group's)", "what_changes": "the surface and its site", "about": "These values are gathered from the members' own records, and the series may have further members that aren't given here. A pair of members is compared in the methods that have both. The methods disagree on it if two put it in opposite orders, each by more than any stated margin, and it's otherwise too close to tell if one is within that margin. Signs are counted likewise. A percentage is null where the mean size is within the margin. Agreement between methods doesn't show that they're right.", "quantities": [{"quantity": "the barrier from the lowest earlier minimum on the surface to the saddle, in eV", "methods_and_checks": [{"for": ["Si(100)-(2×1), with one H on each dimer atom; site 1; (*Si)₂(*SiH)SiH; bond to H", "Si(111), with one H on each top Si atom; site 1; (*Si)₃SiH; bond to H", "Si₀.₅Ge₀.₅(100)-(2×1), with one H on each dimer atom; site 2; (*Ge)(*GeH)(*Si)SiH; bond to H"], "about": "Plane-wave PAW DFT on slabs in the DFT code, with no zero-point terms. A learned potential proposed the structures, r²SCAN+rVV10 converged them, and any other method is a single point on those. Where 17 saddles from the same search were set against experiments, mostly for small molecules on silicon and metals, r²SCAN+rVV10's energy from the gas was off by 0.38 eV on average (70% of their mean size), and too low in 16. Against seven measured activation energies of eliminations from silanes, halodisilanes and germanes in the gas, r²SCAN+rVV10 with zero-point terms was off by 0.18 eV on average (8%), and missed our mark on the changes between like reactions (0.28 eV off, or about 100% of their mean size). On those molecules ωB97M-V (7%) and CCSD(T) (5%) met our marks. The highest step of one atom's removal didn't predict the measured activation energies of eight whole etches of Si and SiO₂, and missed our mark. Three of those, all by halogens or their atoms, had a stage for which no path to a stable product was found, and the other five were off by 0.8 eV on average (about 80%). RPBE has no dispersion term, so can put a state that dispersion binds, as it does a large adsorbed molecule, far too high. The methods' agreement is therefore also counted without it. A value “on a cluster” is a hybrid's on the slab, corrected to the named method on a cluster that is cut from it, and so isn't independent of that hybrid's."}, {"for": ["Si₀.₅Ge₀.₅(100)-(2×1), with one H on each dimer atom; site 1; (*Ge)₂(*SiH)GeH; bond to H"], "about": "Plane-wave PAW DFT on slabs in the DFT code, with no zero-point terms. A learned potential proposed the structures, r²SCAN+rVV10 converged them, and any other method is a single point on those. Where 17 saddles from the same search were set against experiments, mostly for small molecules on silicon and metals, r²SCAN+rVV10's energy from the gas was off by 0.38 eV on average (70% of their mean size), and too low in 16. Against seven measured activation energies of eliminations from silanes, halodisilanes and germanes in the gas, r²SCAN+rVV10 with zero-point terms was off by 0.18 eV on average (8%), and missed our mark on the changes between like reactions (0.28 eV off, or about 100% of their mean size). On those molecules ωB97M-V (7%) and CCSD(T) (5%) met our marks. The highest step of one atom's removal didn't predict the measured activation energies of eight whole etches of Si and SiO₂, and missed our mark. Three of those, all by halogens or their atoms, had a stage for which no path to a stable product was found, and the other five were off by 0.8 eV on average (about 80%). RPBE has no dispersion term, so can put a state that dispersion binds, as it does a large adsorbed molecule, far too high. The methods' agreement is therefore also counted without it."}], "members": [{"member": "Si(100)-(2×1), with one H on each dimer atom; site 1; (*Si)₂(*SiH)SiH; bond to H", "note": "Its own record lists a doubt.", "r²SCAN+rVV10": 1.17, "CCSD(T) on a cluster": 1.62, "HSE06-D3(BJ)": 1.33, "rev-vdW-DF2": 1.05, "RPBE": 1.2, "ωB97M-V": 1.45}, {"member": "Si(111), with one H on each top Si atom; site 1; (*Si)₃SiH; bond to H", "r²SCAN+rVV10": 1.25, "CCSD(T) on a cluster": 1.76, "HSE06-D3(BJ)": 1.48, "rev-vdW-DF2": 1.17, "RPBE": 1.45, "ωB97M-V": 1.55}, {"member": "Si₀.₅Ge₀.₅(100)-(2×1), with one H on each dimer atom; site 1; (*Ge)₂(*SiH)GeH; bond to H", "note": "Its own record lists a doubt. On its path the second molecule reacts by itself, and relays no proton, and the first only takes its place afterwards.", "r²SCAN+rVV10": 1.06, "HSE06-D3(BJ)": 1.21, "rev-vdW-DF2": 0.88, "RPBE": 1.12, "ωB97M-V": 1.28}, {"member": "Si₀.₅Ge₀.₅(100)-(2×1), with one H on each dimer atom; site 2; (*Ge)(*GeH)(*Si)SiH; bond to H", "note": "Its own record lists a doubt.", "r²SCAN+rVV10": 1.14, "CCSD(T) on a cluster": 1.6, "HSE06-D3(BJ)": 1.3, "rev-vdW-DF2": 1.01, "RPBE": 1.17, "ωB97M-V": 1.43}], "agreement": {"margin": 0.03, "all methods but CCSD(T) on a cluster and RPBE": {"on_each_member's_sign": {"agree": 4, "disagree": 0}, "on_each_pair's_order": {"agree": 5, "disagree": 0, "too_close_to_tell": 1}}, "all methods": {"on_each_member's_sign": {"agree": 4, "disagree": 0}, "on_each_pair's_order": {"agree": 5, "disagree": 0, "too_close_to_tell": 1}}, "HSE06-D3(BJ) against r²SCAN+rVV10": {"on_each_member's_sign": {"agree": 4, "disagree": 0}, "on_each_pair's_order": {"agree": 5, "disagree": 0, "too_close_to_tell": 1}, "mean_difference": 0.175, "mean_absolute_difference_as_percent_of_the_mean_size": 15.2, "mean_absolute_difference_in_changes_between_members_as_percent_of_their_mean_size": 40.0}, "rev-vdW-DF2 against r²SCAN+rVV10": {"on_each_member's_sign": {"agree": 4, "disagree": 0}, "on_each_pair's_order": {"agree": 5, "disagree": 0, "too_close_to_tell": 1}, "mean_difference": -0.127, "mean_absolute_difference_as_percent_of_the_mean_size": 11.0, "mean_absolute_difference_in_changes_between_members_as_percent_of_their_mean_size": 51.7}, "ωB97M-V against r²SCAN+rVV10": {"on_each_member's_sign": {"agree": 4, "disagree": 0}, "on_each_pair's_order": {"agree": 5, "disagree": 0, "too_close_to_tell": 1}, "mean_difference": 0.273, "mean_absolute_difference_as_percent_of_the_mean_size": 23.6, "mean_absolute_difference_in_changes_between_members_as_percent_of_their_mean_size": 41.7}, "RPBE against r²SCAN+rVV10": {"on_each_member's_sign": {"agree": 4, "disagree": 0}, "on_each_pair's_order": {"agree": 5, "disagree": 0, "too_close_to_tell": 1}, "mean_difference": 0.08, "mean_absolute_difference_as_percent_of_the_mean_size": 6.9, "mean_absolute_difference_in_changes_between_members_as_percent_of_their_mean_size": 90.0}, "CCSD(T) on a cluster against r²SCAN+rVV10": {"on_each_member's_sign": {"agree": 3, "disagree": 0}, "on_each_pair's_order": {"agree": 2, "disagree": 0, "too_close_to_tell": 1}, "mean_difference": 0.473, "mean_absolute_difference_as_percent_of_the_mean_size": 39.9, "mean_absolute_difference_in_changes_between_members_as_percent_of_their_mean_size": 54.5}}}, {"quantity": "the largest rise on the whole way from the reactants to the products, any desorption included, in eV", "methods_and_checks": [{"for": ["Si(100)-(2×1), with one H on each dimer atom; site 1; (*Si)₂(*SiH)SiH; bond to H", "Si(111), with one H on each top Si atom; site 1; (*Si)₃SiH; bond to H", "Si₀.₅Ge₀.₅(100)-(2×1), with one H on each dimer atom; site 2; (*Ge)(*GeH)(*Si)SiH; bond to H"], "about": "Plane-wave PAW DFT on slabs in the DFT code, with no zero-point terms. A learned potential proposed the structures, r²SCAN+rVV10 converged them, and any other method is a single point on those. Where 17 saddles from the same search were set against experiments, mostly for small molecules on silicon and metals, r²SCAN+rVV10's energy from the gas was off by 0.38 eV on average (70% of their mean size), and too low in 16. Against seven measured activation energies of eliminations from silanes, halodisilanes and germanes in the gas, r²SCAN+rVV10 with zero-point terms was off by 0.18 eV on average (8%), and missed our mark on the changes between like reactions (0.28 eV off, or about 100% of their mean size). On those molecules ωB97M-V (7%) and CCSD(T) (5%) met our marks. The highest step of one atom's removal didn't predict the measured activation energies of eight whole etches of Si and SiO₂, and missed our mark. Three of those, all by halogens or their atoms, had a stage for which no path to a stable product was found, and the other five were off by 0.8 eV on average (about 80%). RPBE has no dispersion term, so can put a state that dispersion binds, as it does a large adsorbed molecule, far too high. The methods' agreement is therefore also counted without it. A value “on a cluster” is a hybrid's on the slab, corrected to the named method on a cluster that is cut from it, and so isn't independent of that hybrid's."}, {"for": ["Si₀.₅Ge₀.₅(100)-(2×1), with one H on each dimer atom; site 1; (*Ge)₂(*SiH)GeH; bond to H"], "about": "Plane-wave PAW DFT on slabs in the DFT code, with no zero-point terms. A learned potential proposed the structures, r²SCAN+rVV10 converged them, and any other method is a single point on those. Where 17 saddles from the same search were set against experiments, mostly for small molecules on silicon and metals, r²SCAN+rVV10's energy from the gas was off by 0.38 eV on average (70% of their mean size), and too low in 16. Against seven measured activation energies of eliminations from silanes, halodisilanes and germanes in the gas, r²SCAN+rVV10 with zero-point terms was off by 0.18 eV on average (8%), and missed our mark on the changes between like reactions (0.28 eV off, or about 100% of their mean size). On those molecules ωB97M-V (7%) and CCSD(T) (5%) met our marks. The highest step of one atom's removal didn't predict the measured activation energies of eight whole etches of Si and SiO₂, and missed our mark. Three of those, all by halogens or their atoms, had a stage for which no path to a stable product was found, and the other five were off by 0.8 eV on average (about 80%). RPBE has no dispersion term, so can put a state that dispersion binds, as it does a large adsorbed molecule, far too high. The methods' agreement is therefore also counted without it."}], "members": [{"member": "Si(100)-(2×1), with one H on each dimer atom; site 1; (*Si)₂(*SiH)SiH; bond to H", "note": "Its own record lists a doubt.", "r²SCAN+rVV10": 1.17, "CCSD(T) on a cluster": 1.62, "HSE06-D3(BJ)": 1.33, "rev-vdW-DF2": 1.05, "RPBE": 1.2, "ωB97M-V": 1.45}, {"member": "Si(111), with one H on each top Si atom; site 1; (*Si)₃SiH; bond to H", "r²SCAN+rVV10": 1.25, "CCSD(T) on a cluster": 1.76, "HSE06-D3(BJ)": 1.48, "rev-vdW-DF2": 1.17, "RPBE": 1.45, "ωB97M-V": 1.55}, {"member": "Si₀.₅Ge₀.₅(100)-(2×1), with one H on each dimer atom; site 1; (*Ge)₂(*SiH)GeH; bond to H", "note": "Its own record lists a doubt. On its path the second molecule reacts by itself, and relays no proton, and the first only takes its place afterwards.", "r²SCAN+rVV10": 1.06, "HSE06-D3(BJ)": 1.21, "rev-vdW-DF2": 0.88, "RPBE": 1.12, "ωB97M-V": 1.28}, {"member": "Si₀.₅Ge₀.₅(100)-(2×1), with one H on each dimer atom; site 2; (*Ge)(*GeH)(*Si)SiH; bond to H", "note": "Its own record lists a doubt.", "r²SCAN+rVV10": 1.14, "CCSD(T) on a cluster": 1.6, "HSE06-D3(BJ)": 1.3, "rev-vdW-DF2": 1.01, "RPBE": 1.17, "ωB97M-V": 1.43}], "agreement": {"margin": 0.03, "all methods but CCSD(T) on a cluster and RPBE": {"on_each_member's_sign": {"agree": 4, "disagree": 0}, "on_each_pair's_order": {"agree": 5, "disagree": 0, "too_close_to_tell": 1}}, "all methods": {"on_each_member's_sign": {"agree": 4, "disagree": 0}, "on_each_pair's_order": {"agree": 5, "disagree": 0, "too_close_to_tell": 1}}, "HSE06-D3(BJ) against r²SCAN+rVV10": {"on_each_member's_sign": {"agree": 4, "disagree": 0}, "on_each_pair's_order": {"agree": 5, "disagree": 0, "too_close_to_tell": 1}, "mean_difference": 0.175, "mean_absolute_difference_as_percent_of_the_mean_size": 15.2, "mean_absolute_difference_in_changes_between_members_as_percent_of_their_mean_size": 40.0}, "rev-vdW-DF2 against r²SCAN+rVV10": {"on_each_member's_sign": {"agree": 4, "disagree": 0}, "on_each_pair's_order": {"agree": 5, "disagree": 0, "too_close_to_tell": 1}, "mean_difference": -0.127, "mean_absolute_difference_as_percent_of_the_mean_size": 11.0, "mean_absolute_difference_in_changes_between_members_as_percent_of_their_mean_size": 51.7}, "ωB97M-V against r²SCAN+rVV10": {"on_each_member's_sign": {"agree": 4, "disagree": 0}, "on_each_pair's_order": {"agree": 5, "disagree": 0, "too_close_to_tell": 1}, "mean_difference": 0.273, "mean_absolute_difference_as_percent_of_the_mean_size": 23.6, "mean_absolute_difference_in_changes_between_members_as_percent_of_their_mean_size": 41.7}, "RPBE against r²SCAN+rVV10": {"on_each_member's_sign": {"agree": 4, "disagree": 0}, "on_each_pair's_order": {"agree": 5, "disagree": 0, "too_close_to_tell": 1}, "mean_difference": 0.08, "mean_absolute_difference_as_percent_of_the_mean_size": 6.9, "mean_absolute_difference_in_changes_between_members_as_percent_of_their_mean_size": 90.0}, "CCSD(T) on a cluster against r²SCAN+rVV10": {"on_each_member's_sign": {"agree": 3, "disagree": 0}, "on_each_pair's_order": {"agree": 2, "disagree": 0, "too_close_to_tell": 1}, "mean_difference": 0.473, "mean_absolute_difference_as_percent_of_the_mean_size": 39.9, "mean_absolute_difference_in_changes_between_members_as_percent_of_their_mean_size": 54.5}}}, {"quantity": "the saddle's energy from the gas, in eV", "methods_and_checks": [{"for": ["Si(100)-(2×1), with one H on each dimer atom; site 1; (*Si)₂(*SiH)SiH; bond to H", "Si(111), with one H on each top Si atom; site 1; (*Si)₃SiH; bond to H", "Si₀.₅Ge₀.₅(100)-(2×1), with one H on each dimer atom; site 2; (*Ge)(*GeH)(*Si)SiH; bond to H"], "about": "Plane-wave PAW DFT on slabs in the DFT code, with no zero-point terms. A learned potential proposed the structures, r²SCAN+rVV10 converged them, and any other method is a single point on those. Where 17 saddles from the same search were set against experiments, mostly for small molecules on silicon and metals, r²SCAN+rVV10's energy from the gas was off by 0.38 eV on average (70% of their mean size), and too low in 16. Against seven measured activation energies of eliminations from silanes, halodisilanes and germanes in the gas, r²SCAN+rVV10 with zero-point terms was off by 0.18 eV on average (8%), and missed our mark on the changes between like reactions (0.28 eV off, or about 100% of their mean size). On those molecules ωB97M-V (7%) and CCSD(T) (5%) met our marks. The highest step of one atom's removal didn't predict the measured activation energies of eight whole etches of Si and SiO₂, and missed our mark. Three of those, all by halogens or their atoms, had a stage for which no path to a stable product was found, and the other five were off by 0.8 eV on average (about 80%). RPBE has no dispersion term, so can put a state that dispersion binds, as it does a large adsorbed molecule, far too high. The methods' agreement is therefore also counted without it. A value “on a cluster” is a hybrid's on the slab, corrected to the named method on a cluster that is cut from it, and so isn't independent of that hybrid's."}, {"for": ["Si₀.₅Ge₀.₅(100)-(2×1), with one H on each dimer atom; site 1; (*Ge)₂(*SiH)GeH; bond to H"], "about": "Plane-wave PAW DFT on slabs in the DFT code, with no zero-point terms. A learned potential proposed the structures, r²SCAN+rVV10 converged them, and any other method is a single point on those. Where 17 saddles from the same search were set against experiments, mostly for small molecules on silicon and metals, r²SCAN+rVV10's energy from the gas was off by 0.38 eV on average (70% of their mean size), and too low in 16. Against seven measured activation energies of eliminations from silanes, halodisilanes and germanes in the gas, r²SCAN+rVV10 with zero-point terms was off by 0.18 eV on average (8%), and missed our mark on the changes between like reactions (0.28 eV off, or about 100% of their mean size). On those molecules ωB97M-V (7%) and CCSD(T) (5%) met our marks. The highest step of one atom's removal didn't predict the measured activation energies of eight whole etches of Si and SiO₂, and missed our mark. Three of those, all by halogens or their atoms, had a stage for which no path to a stable product was found, and the other five were off by 0.8 eV on average (about 80%). RPBE has no dispersion term, so can put a state that dispersion binds, as it does a large adsorbed molecule, far too high. The methods' agreement is therefore also counted without it."}], "members": [{"member": "Si(100)-(2×1), with one H on each dimer atom; site 1; (*Si)₂(*SiH)SiH; bond to H", "note": "Its own record lists a doubt.", "CCSD(T) on a cluster": 1.17, "HSE06-D3(BJ)": 0.86, "rev-vdW-DF2": 0.57, "RPBE": 1.18, "ωB97M-V": 0.95}, {"member": "Si(111), with one H on each top Si atom; site 1; (*Si)₃SiH; bond to H", "r²SCAN+rVV10": 0.74, "CCSD(T) on a cluster": 1.34, "HSE06-D3(BJ)": 1.03, "rev-vdW-DF2": 0.71, "RPBE": 1.33, "ωB97M-V": 1.11}, {"member": "Si₀.₅Ge₀.₅(100)-(2×1), with one H on each dimer atom; site 1; (*Ge)₂(*SiH)GeH; bond to H", "note": "Its own record lists a doubt. On its path the second molecule reacts by itself, and relays no proton, and the first only takes its place afterwards.", "r²SCAN+rVV10": 0.45, "HSE06-D3(BJ)": 0.72, "rev-vdW-DF2": 0.37, "RPBE": 1.07, "ωB97M-V": 0.77}, {"member": "Si₀.₅Ge₀.₅(100)-(2×1), with one H on each dimer atom; site 2; (*Ge)(*GeH)(*Si)SiH; bond to H", "note": "Its own record lists a doubt.", "r²SCAN+rVV10": 0.55, "CCSD(T) on a cluster": 1.14, "HSE06-D3(BJ)": 0.82, "rev-vdW-DF2": 0.53, "RPBE": 1.15, "ωB97M-V": 0.92}]}, {"quantity": "the adsorption energy, in eV", "methods_and_checks": [{"for": ["Si(100)-(2×1), with one H on each dimer atom; site 1; (*Si)₂(*SiH)SiH; bond to H", "Si(111), with one H on each top Si atom; site 1; (*Si)₃SiH; bond to H", "Si₀.₅Ge₀.₅(100)-(2×1), with one H on each dimer atom; site 2; (*Ge)(*GeH)(*Si)SiH; bond to H"], "about": "Plane-wave PAW DFT on slabs in the DFT code, with no zero-point terms. A learned potential proposed the structures, r²SCAN+rVV10 converged them, and any other method is a single point on those. Where 17 saddles from the same search were set against experiments, mostly for small molecules on silicon and metals, r²SCAN+rVV10's energy from the gas was off by 0.38 eV on average (70% of their mean size), and too low in 16. Against seven measured activation energies of eliminations from silanes, halodisilanes and germanes in the gas, r²SCAN+rVV10 with zero-point terms was off by 0.18 eV on average (8%), and missed our mark on the changes between like reactions (0.28 eV off, or about 100% of their mean size). On those molecules ωB97M-V (7%) and CCSD(T) (5%) met our marks. The highest step of one atom's removal didn't predict the measured activation energies of eight whole etches of Si and SiO₂, and missed our mark. Three of those, all by halogens or their atoms, had a stage for which no path to a stable product was found, and the other five were off by 0.8 eV on average (about 80%). RPBE has no dispersion term, so can put a state that dispersion binds, as it does a large adsorbed molecule, far too high. The methods' agreement is therefore also counted without it. A value “on a cluster” is a hybrid's on the slab, corrected to the named method on a cluster that is cut from it, and so isn't independent of that hybrid's."}, {"for": ["Si₀.₅Ge₀.₅(100)-(2×1), with one H on each dimer atom; site 1; (*Ge)₂(*SiH)GeH; bond to H"], "about": "Plane-wave PAW DFT on slabs in the DFT code, with no zero-point terms. A learned potential proposed the structures, r²SCAN+rVV10 converged them, and any other method is a single point on those. Where 17 saddles from the same search were set against experiments, mostly for small molecules on silicon and metals, r²SCAN+rVV10's energy from the gas was off by 0.38 eV on average (70% of their mean size), and too low in 16. Against seven measured activation energies of eliminations from silanes, halodisilanes and germanes in the gas, r²SCAN+rVV10 with zero-point terms was off by 0.18 eV on average (8%), and missed our mark on the changes between like reactions (0.28 eV off, or about 100% of their mean size). On those molecules ωB97M-V (7%) and CCSD(T) (5%) met our marks. The highest step of one atom's removal didn't predict the measured activation energies of eight whole etches of Si and SiO₂, and missed our mark. Three of those, all by halogens or their atoms, had a stage for which no path to a stable product was found, and the other five were off by 0.8 eV on average (about 80%). RPBE has no dispersion term, so can put a state that dispersion binds, as it does a large adsorbed molecule, far too high. The methods' agreement is therefore also counted without it."}], "members": [{"member": "Si(100)-(2×1), with one H on each dimer atom; site 1; (*Si)₂(*SiH)SiH; bond to H", "note": "Its own record lists a doubt.", "CCSD(T) on a cluster": -0.45, "HSE06-D3(BJ)": -0.47, "rev-vdW-DF2": -0.48, "RPBE": -0.01, "ωB97M-V": -0.5}, {"member": "Si(111), with one H on each top Si atom; site 1; (*Si)₃SiH; bond to H", "r²SCAN+rVV10": -0.51, "CCSD(T) on a cluster": -0.42, "HSE06-D3(BJ)": -0.46, "rev-vdW-DF2": -0.46, "RPBE": -0.12, "ωB97M-V": -0.44}, {"member": "Si₀.₅Ge₀.₅(100)-(2×1), with one H on each dimer atom; site 1; (*Ge)₂(*SiH)GeH; bond to H", "note": "Its own record lists a doubt. On its path the second molecule reacts by itself, and relays no proton, and the first only takes its place afterwards.", "r²SCAN+rVV10": -0.6, "HSE06-D3(BJ)": -0.5, "rev-vdW-DF2": -0.51, "RPBE": -0.05, "ωB97M-V": -0.52}, {"member": "Si₀.₅Ge₀.₅(100)-(2×1), with one H on each dimer atom; site 2; (*Ge)(*GeH)(*Si)SiH; bond to H", "note": "Its own record lists a doubt.", "CCSD(T) on a cluster": -0.45, "HSE06-D3(BJ)": -0.48, "rev-vdW-DF2": -0.48, "RPBE": -0.02, "ωB97M-V": -0.5}]}, {"quantity": "the reaction energy, in eV", "methods_and_checks": [{"for": ["Si(100)-(2×1), with one H on each dimer atom; site 1; (*Si)₂(*SiH)SiH; bond to H", "Si(111), with one H on each top Si atom; site 1; (*Si)₃SiH; bond to H", "Si₀.₅Ge₀.₅(100)-(2×1), with one H on each dimer atom; site 2; (*Ge)(*GeH)(*Si)SiH; bond to H"], "about": "Plane-wave PAW DFT on slabs in the DFT code, with no zero-point terms. A learned potential proposed the structures, r²SCAN+rVV10 converged them, and any other method is a single point on those. Where 17 saddles from the same search were set against experiments, mostly for small molecules on silicon and metals, r²SCAN+rVV10's energy from the gas was off by 0.38 eV on average (70% of their mean size), and too low in 16. Against seven measured activation energies of eliminations from silanes, halodisilanes and germanes in the gas, r²SCAN+rVV10 with zero-point terms was off by 0.18 eV on average (8%), and missed our mark on the changes between like reactions (0.28 eV off, or about 100% of their mean size). On those molecules ωB97M-V (7%) and CCSD(T) (5%) met our marks. The highest step of one atom's removal didn't predict the measured activation energies of eight whole etches of Si and SiO₂, and missed our mark. Three of those, all by halogens or their atoms, had a stage for which no path to a stable product was found, and the other five were off by 0.8 eV on average (about 80%). RPBE has no dispersion term, so can put a state that dispersion binds, as it does a large adsorbed molecule, far too high. The methods' agreement is therefore also counted without it. A value “on a cluster” is a hybrid's on the slab, corrected to the named method on a cluster that is cut from it, and so isn't independent of that hybrid's."}, {"for": ["Si₀.₅Ge₀.₅(100)-(2×1), with one H on each dimer atom; site 1; (*Ge)₂(*SiH)GeH; bond to H"], "about": "Plane-wave PAW DFT on slabs in the DFT code, with no zero-point terms. A learned potential proposed the structures, r²SCAN+rVV10 converged them, and any other method is a single point on those. Where 17 saddles from the same search were set against experiments, mostly for small molecules on silicon and metals, r²SCAN+rVV10's energy from the gas was off by 0.38 eV on average (70% of their mean size), and too low in 16. Against seven measured activation energies of eliminations from silanes, halodisilanes and germanes in the gas, r²SCAN+rVV10 with zero-point terms was off by 0.18 eV on average (8%), and missed our mark on the changes between like reactions (0.28 eV off, or about 100% of their mean size). On those molecules ωB97M-V (7%) and CCSD(T) (5%) met our marks. The highest step of one atom's removal didn't predict the measured activation energies of eight whole etches of Si and SiO₂, and missed our mark. Three of those, all by halogens or their atoms, had a stage for which no path to a stable product was found, and the other five were off by 0.8 eV on average (about 80%). RPBE has no dispersion term, so can put a state that dispersion binds, as it does a large adsorbed molecule, far too high. The methods' agreement is therefore also counted without it."}], "members": [{"member": "Si(100)-(2×1), with one H on each dimer atom; site 1; (*Si)₂(*SiH)SiH; bond to H", "note": "Its own record lists a doubt.", "r²SCAN+rVV10": -1.02, "CCSD(T) on a cluster": -0.91, "HSE06-D3(BJ)": -0.85, "rev-vdW-DF2": -0.98, "RPBE": -0.85, "ωB97M-V": -0.94}, {"member": "Si(111), with one H on each top Si atom; site 1; (*Si)₃SiH; bond to H", "r²SCAN+rVV10": -1.02, "CCSD(T) on a cluster": -0.91, "HSE06-D3(BJ)": -0.84, "rev-vdW-DF2": -0.98, "RPBE": -0.85, "ωB97M-V": -0.94}, {"member": "Si₀.₅Ge₀.₅(100)-(2×1), with one H on each dimer atom; site 1; (*Ge)₂(*SiH)GeH; bond to H", "note": "Its own record lists a doubt. On its path the second molecule reacts by itself, and relays no proton, and the first only takes its place afterwards.", "r²SCAN+rVV10": -0.38, "HSE06-D3(BJ)": -0.21, "rev-vdW-DF2": -0.4, "RPBE": -0.32, "ωB97M-V": -0.27}, {"member": "Si₀.₅Ge₀.₅(100)-(2×1), with one H on each dimer atom; site 2; (*Ge)(*GeH)(*Si)SiH; bond to H", "note": "Its own record lists a doubt.", "r²SCAN+rVV10": -1.04, "CCSD(T) on a cluster": -0.93, "HSE06-D3(BJ)": -0.86, "rev-vdW-DF2": -1.0, "RPBE": -0.87, "ωB97M-V": -0.96}], "agreement": {"margin": 0.03, "all methods but CCSD(T) on a cluster and RPBE": {"on_each_member's_sign": {"agree": 4, "disagree": 0}, "on_each_pair's_order": {"agree": 3, "disagree": 0, "too_close_to_tell": 3}}, "all methods": {"on_each_member's_sign": {"agree": 4, "disagree": 0}, "on_each_pair's_order": {"agree": 3, "disagree": 0, "too_close_to_tell": 3}}, "HSE06-D3(BJ) against r²SCAN+rVV10": {"on_each_member's_sign": {"agree": 4, "disagree": 0}, "on_each_pair's_order": {"agree": 3, "disagree": 0, "too_close_to_tell": 3}, "mean_difference": 0.175, "mean_absolute_difference_as_percent_of_the_mean_size": 20.2, "mean_absolute_difference_in_changes_between_members_as_percent_of_their_mean_size": 2.0}, "rev-vdW-DF2 against r²SCAN+rVV10": {"on_each_member's_sign": {"agree": 4, "disagree": 0}, "on_each_pair's_order": {"agree": 3, "disagree": 0, "too_close_to_tell": 3}, "mean_difference": 0.025, "mean_absolute_difference_as_percent_of_the_mean_size": 4.0, "mean_absolute_difference_in_changes_between_members_as_percent_of_their_mean_size": 9.1}, "ωB97M-V against r²SCAN+rVV10": {"on_each_member's_sign": {"agree": 4, "disagree": 0}, "on_each_pair's_order": {"agree": 3, "disagree": 0, "too_close_to_tell": 3}, "mean_difference": 0.0875, "mean_absolute_difference_as_percent_of_the_mean_size": 10.1, "mean_absolute_difference_in_changes_between_members_as_percent_of_their_mean_size": 4.5}, "RPBE against r²SCAN+rVV10": {"on_each_member's_sign": {"agree": 4, "disagree": 0}, "on_each_pair's_order": {"agree": 3, "disagree": 0, "too_close_to_tell": 3}, "mean_difference": 0.143, "mean_absolute_difference_as_percent_of_the_mean_size": 16.5, "mean_absolute_difference_in_changes_between_members_as_percent_of_their_mean_size": 16.7}, "CCSD(T) on a cluster against r²SCAN+rVV10": {"on_each_member's_sign": {"agree": 3, "disagree": 0}, "on_each_pair's_order": {"agree": 0, "disagree": 0, "too_close_to_tell": 3}, "mean_difference": 0.11, "mean_absolute_difference_as_percent_of_the_mean_size": 10.7, "mean_absolute_difference_in_changes_between_members_as_percent_of_their_mean_size": null}}}]}